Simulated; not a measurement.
{"formula": "Si3N4", "space_group": "Fd-3m", "property": "point defect", "of": {"defect": "P on N's site"}, "method": {"name": "r²SCAN supercell at one k-point, searched from several starting structures in PBEsol, relaxed in VASP, given its energies by single points in our DFT code, corrected for its size, and set against HSE06's band edges", "program": "VASP 6.6.1 for the supercells' structures, with our DFT code for their energies, our DFT code for the band edges and the permittivity, and pydefect 0.10.1 for the correction", "known_error": "This sort of defect wasn't checked systematically, but donors' levels deeper than 0.1 eV were 0.4 eV from measured ones on average, and anion vacancies' 0.6 eV; formation energies were 0.5 eV off for Schottky and Frenkel pairs, nearly all in halides, and a like calculation of neutral oxygen vacancies was 0.8 eV off. All those tests but the oxygen vacancies' had VASP's energies for the supercells, and not our DFT code's. The cells weren't relaxed again in our DFT code, which would usually change the energies only slightly. A capture's relaxation and emission peak are more sensitive to that."}, "notes": ["The remaining notes are on the crystal's structure and ground state.", "The gap in r²SCAN is typically 20 to 30% too narrow, by our tests."], "values": {"host_band_gap_eV": 4.75, "stable_charges": [4, 2, 1, 0, -1, -2], "further_charges_may_be_stable": true, "transition_levels": [{"charges": "+4/+2", "above_valence_band_eV": 1.25, "below_conduction_band_eV": 3.51}, {"charges": "+2/+1", "above_valence_band_eV": 1.25, "below_conduction_band_eV": 3.5}, {"charges": "+1/0", "above_valence_band_eV": 1.79, "below_conduction_band_eV": 2.96}, {"charges": "0/-1", "above_valence_band_eV": 4.48, "below_conduction_band_eV": 0.27}, {"charges": "-1/-2", "above_valence_band_eV": 4.65, "below_conduction_band_eV": 0.1}], "formation_energy_with_fermi_level_at_valence_band_top_eV": {"+4": -0.42, "+3": 0.92, "+2": 2.07, "+1": 3.32, "0": 5.11, "-1": 9.59, "-2": 14.23}, "formation_energy_with_fermi_level_in_mid_gap_eV": 5.11, "growth_for_these_energies": {"favours_the_defect": "most", "chemical_potentials_from_elements_at_0_K_eV": {"P": -0.11, "N": -1.77}, "in_equilibrium_with": ["solid SiP from the Materials Project", "solid SiP₂ from the Materials Project"]}, "unpaired_electrons": {"+4": 0, "+2": null, "+1": 1, "0": 0, "-1": 1, "-2": 0}, "capture_of_a_carrier": {"charge_before": 1, "captures": "electron", "zero_phonon_line_eV": 2.96, "relaxation_energy_eV": 0.7, "mean_phonon_energy_meV": 92, "huang_rhys_factor": 7.6, "classical_barrier_to_nonradiative_capture_eV": 1.82, "emission_peak_if_radiative_eV": 2.26, "emission_width_at_300_K_eV": 0.62}}, "structure": {"origin_choice": 2, "cell": {"a": 7.73}, "sites": [["Si", "8a", 0.125, 0.125, 0.125], ["Si", "16d", 0.5, 0.5, 0.5], ["N", "32e", 0.2574, 0.2574, 0.2574]], "relaxed_in": "r²SCAN", "starting_structure": "a calculated one from the Open Quantum Materials Database"}, "ground_state": {"method": "r²SCAN", "program": "our DFT code", "energy_above_hull_meV_per_atom": 161, "magnetic_order": "none"}, "notes_on_the_results": {"notes": ["Charges from +4 to −2 were calculated, in a supercell of 84 atoms whose images lie 9.5 Å apart. There, at one mean-value k-point, away from Γ, VASP relaxed 24 defect structures with PBEsol, and then, with r²SCAN, the best at each charge that the defect held. A relaxation stops, often at its first step in the second functional, once it is predicted to gain under 4 meV more in the first or 8 meV in the second, and that gain is counted. One that runs out of steps may have up to 50 meV left. The size correction (after Kumagai and Oba) uses a static permittivity of 12.0.", "Aligned by the mean electrostatic potential, HSE06's valence-band top lies 0.69 eV below r²SCAN's, and its conduction-band bottom 0.05 eV above r²SCAN's, whose gap is 4.02 eV with the supercell's settings. Unless it is said below, a deep level stays put while those edges move, so its depth changes by that edge's shift.", "The formation energies and levels are from single points in our DFT code with r²SCAN, at the same k-point, on the structures that VASP relaxed: the perfect cell's and the defect's at charges of +4, +3, +2, +1, 0, −1 and −2, and also as the trapped hole distorts it. The elements' energies are our DFT code's too, as the chemical potentials are. The structures, the spins, the orbitals that decide which states count and the relaxation that follows a capture are VASP's. So are r²SCAN's own gap and band edges above.", "The level (+4/+2) takes more than one electron at once, but there the charge +3 lies 0.09 eV higher, so near that a negative U isn't shown.", "At a charge of 0, it has 4 Si at 2.02 to 2.07 Å, where N had 4 Si at 1.77 to 1.88 Å. At a charge of −1, with one unpaired electron, it has 4 Si at 2.10 to 2.13 Å, where N had 4 Si at 1.77 to 1.88 Å. At a charge of +1, with one unpaired electron and 38% of the atoms' spin on one P, it has 4 Si at 2.03 to 2.16 Å, where N had 4 Si at 1.77 to 1.88 Å. At a charge of +2, with two unpaired electrons and 38% of the atoms' spin on one P, it has 4 Si at 2.05 to 2.19 Å, where N had 4 Si at 1.77 to 1.88 Å. At a charge of −2, it has 4 Si at 2.12 to 2.19 Å, where N had 4 Si at 1.77 to 1.88 Å, and lies 0.3 Å off the site.", "At a charge of +1 the defect can capture an electron from the conduction-band bottom, which frees 2.96 eV. The atoms then move, by 0.9 amu^½ Å in mass-weighted distance, and give 0.70 eV to phonons, so the emission peaks at 2.26 eV. Of that relaxation, 0.26 eV is the correction for the cell's size, mostly for the ions' polarisation beyond it. The motion and its forces are only those within the cell. By the forces that set off that motion, the phonons' mean energy is 92 meV, and so the Huang–Rhys factor is 7.6. That makes the band 0.60 eV wide at half its height in the cold, and 0.62 eV at 300 K. The two states' parabolas cross 1.8 eV up, which is the classical barrier to capture without light. Any error in HSE06's gap passes into these energies. Stiff modes rule the phonons' mean energy, so the Huang–Rhys factor is a lower bound. In our tests in GaN, this method's emission peaks were 0.15 to 0.9 eV too low.", "The spin isn't settled, since with no unpaired electrons the charge of +2 lies only about 0.08 eV higher than with two. That near the conduction-band bottom, and at so high a charge, (−1/−2) may not lie in the gap at all, given the error of the correction for the cell's size.", "N₂ is taken as no richer than at 1000 K and 1 bar, and all else is at 0 K. With the Fermi level less than 0.11 eV above the valence-band top its energy is below zero, so it would form until it had pushed the Fermi level back.", "The size correction reaches 3.2 eV, so the energy at a charge of +4 and +3 is less sure. The charge −1 is stable by only 0.08 eV, which is within this method's error, so it may not be stable at all. Its structure at a charge of +4 isn't described here, and may differ by bonds that are broken or made. No charge more positive than +4 was calculated, though it may reach one, so a level may be missing, and the formation energy too high. Each charge's spin was chosen at a k-point that splits degenerate levels, and in PBEsol unless another came close there, so a higher one may be the true one. An electron that might trap itself beside it wasn't sought. Only the nearest neighbours are listed, so longer bonds may be left out. HSE06 often makes so wide a gap too narrow, by a few tenths of an eV or, in the widest, by over 2 eV, so levels may lie further from one edge or both than is given, and one just inside the true gap may be missed. The edges' error also passes into the formation energies of charged states, and of those with a shallow or localised carrier.", "The remaining notes are on the crystal's structure and ground state.", "The crystal lies 161 meV per atom above another structure of this formula, a measured one (COD 2102550) in space group P6_3/m."]}, "run_times": {"this_property": ["Our DFT code, r²SCAN single point (14 atoms, 5×5×5 k-mesh): 6 s on 4 vCPUs (AMD EPYC).", "Our DFT code, HSE06 single point with band energies (14 atoms, 4×4×4 k-mesh, bands at 1 k-point): 15 s on 16 vCPUs (AMD EPYC).", "Our DFT code, r²SCAN single point with band energies (14 atoms, 6×6×6 k-mesh, bands at 4 k-points): 5 s on 4 vCPUs (AMD EPYC).", "Our DFT code, r²SCAN DFPT Γ-point phonons, permittivity and Born charges with their ground state (14 atoms, 5×5×5 k-mesh, further k-points of its own for the field's response): 12 s on 16 vCPUs (AMD EPYC).", "pydefect, finite-size charge corrections, 35 runs: 2 to 4 s each on 4 vCPUs, summing to 74 s.", "Our DFT code, r²SCAN single point, 9 runs (84 atoms, 1 k-point): from 14 s to 29 s (spin-polarised, charged cell) on 4 vCPUs (Intel Xeon), summing to 3.1 min.", "Our DFT code, r²SCAN single point with band energies (14 atoms, 6×6×6 k-mesh, bands at 16 k-points): 6 s on 4 vCPUs (Intel Xeon).", "Its runs, timed or not, include those on the perfect crystal, and any on an element, but not those behind its hull of competing phases."]}}